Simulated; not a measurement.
{"formula": "Ca2MnIr3Ge4", "space_group": "P-4m2", "property": "vacancy", "of": {"defect": "Mn vacancy", "charge": 0}, "method": {"name": "r²SCAN supercell, relaxed in a fixed cell", "program": "dft", "known_error": "In 25 pure metals the vacancy's energy was 0.3 eV from the measured one on average and up to 1.1 eV off; no alloy or metallic compound was checked, and of magnetic compounds only two oxides, whose O vacancies were 0.3 and 0.9 eV too high."}, "notes": ["It is in an antiferromagnetic supercell of 60 atoms that repeats every 9.3 Å.", "In the compound the chemical potential of Mn is at most its element's, and wherever it is lower, the vacancy costs less by as much.", "The values leave out spin–orbit coupling.", "The remaining notes are on the crystal's structure and ground state.", "r²SCAN can give a metal moments that are too large, or that the real one lacks, and can choose the wrong order."], "caution": "Some of these results are doubtful; see the notes after them.", "values": {"formation_energy_with_its_atom_put_in_its_element_eV": 0.86, "the_same_with_no_atom_moved_eV": 1.52, "element_as": "antiferromagnetic δ-Mn (space group Im-3m, lower in r²SCAN than its usual form)", "change_of_net_moment_muB": 2.9}, "structure": {"cell": {"a": 4.148, "c": 10.54}, "sites": [["Ca", "2g", 0, 0.5, 0.2518], ["Mn", "1a", 0, 0, 0], ["Ir", "1b", 0.5, 0.5, 0], ["Ir", "2g", 0, 0.5, 0.6273], ["Ge", "1c", 0.5, 0.5, 0.5], ["Ge", "1d", 0, 0, 0.5], ["Ge", "2g", 0, 0.5, 0.8624]], "relaxed_in": "r²SCAN", "starting_structure": "a calculated one from the Alexandria database"}, "ground_state": {"method": "r²SCAN", "program": "dft", "energy_above_hull_meV_per_atom": 71, "magnetic_order": "antiferromagnetic"}, "notes_on_the_results": {"notes": ["Relaxing moves the nearest atoms: 4 Ge by 0.19 Å inwards on average; 4 Ir by 0.13 Å outwards on average.", "One Ge lies 8.4 Å away, about as far as the supercell reaches, yet its bond to one Ge, which is 6.7 Å from the defect, goes from 2.93 to 3.08 Å. So the distortion may be that of the defect and its copies together, and a lone one's may differ. A learned potential (PET-OMat) gave DFT its first guess, and found no other low minimum by pushing the atoms around this vacancy. From the undistorted crystal, DFT reached the same energy.", "The remaining notes are on the crystal's structure and ground state.", "In its magnetic order, a distortion shifts atoms by up to 0.01 Å, which is averaged out in the structure that is given."]}, "run_times": {"this_property": ["The learned potential PET-OMat, relaxations of a supercell with a vacancy (59 atoms, 1 defect position): 56 s on 16 vCPUs (AMD EPYC).", "r²SCAN relaxation in a fixed cell, 3 runs (16 k-points, spin-polarised): from 3.5 min (60 atoms, 6 steps) to 4.0 min (59 atoms, 6 steps) on 16 vCPUs (Intel Xeon), summing to 11 min.", "r²SCAN single point, 4 runs (spin-polarised): from 50 s (59 atoms, 16 k-points) to 8.1 min (20 atoms, 450 k-points) on 16 vCPUs, summing to 15 min.", "Together these used 7.1 vCPU-hours.", "Its runs, timed or not, include those on the perfect crystal, but not any shared ones behind its element's energy."]}}